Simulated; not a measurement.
{"formula": "LaCuPCl", "space_group": "R-3m", "property": "orbital make-up of the electronic states", "method": {"name": "r²SCAN+rVV10, with Löwdin's projections of the states", "program": "our DFT code", "known_error": "In our tests on 61 crystals, our DFT code and VASP agreed within 0.05 eV on a centre and 1 point on a share nine times in ten, but another choice of orbitals often changes a share by 10 to 60% of itself, and typically moves a centre by 0.1 eV, or by 0.3 for an early metal's d and 0.7 for a metal's p."}, "notes": ["Our DFT code projects the states on free atoms' orbitals, made orthogonal by Löwdin's method, and our own script averages over energy, so counts and shares are approximate.", "A shell's centre is the mean energy of the middle 80% of its filled states, over all its element's atoms, and its marks are the means around their 10% and 90% points. Its count includes its share of the bonds, so a formally empty shell has one too.", "Energies are from the valence-band top, and states are counted down to −12 eV, or −17 for La 5d, P 3p and Cl 3p. A shell may have gaps between its marks, so its centre is a mean and needn't be a level. Weight in a distant band can pull a mark far out, and the centre too.", "The shares of the highest filled and the lowest empty state are means over any states that are degenerate with them. Those within 0.3 eV can differ, since a flatter band nearby can outweigh that state.", "The rest of the states lies in shells that aren't named, such as most elements' outer s, or in no orbital, as between the atoms. Most metals' empty p shells aren't projected on, so their neighbours' counts and shares take in part of that weight.", "The d shell of La is wide enough to take in part of the neighbours' states, so its weight in the filled states can be too high.", "The f shell of La is empty in the free atom, so its count is mixed in from other states, and its weight in the filled states depends much on the projection.", "r²SCAN puts the empty f levels of La too low, so their share of the lowest empty states can be too high.", "The remaining notes are on the crystal's structure and ground state.", "r²SCAN+rVV10 puts Cu's and Ag's filled d levels too high, so such a compound's gap is typically 0.6 to 1.1 eV too narrow, and can close."], "structure": {"cell": {"a": 4.088, "c": 37.631}, "sites": [["La", "6c", 0, 0, 0.0831], ["Cu", "6c", 0, 0, 0.31], ["P", "6c", 0, 0, 0.3729], ["Cl", "6c", 0, 0, 0.2039]], "relaxed_in": "r²SCAN+rVV10", "starting_structure": "a calculated one from the Alexandria database"}, "values": {"filled_shells": {"La 5d": {"electrons_per_atom": 1.9, "centre_eV": null, "lower_mark_eV": null, "upper_mark_eV": -0.5}, "La 4f": {"electrons_per_atom": 0.2, "centre_eV": -2.19, "lower_mark_eV": -5.1, "upper_mark_eV": -0.2}, "Cu 3d": {"electrons_per_atom": 9.7, "centre_eV": -2.55, "lower_mark_eV": -3.7, "upper_mark_eV": -1.2}, "P 3p": {"electrons_per_atom": 4.0, "centre_eV": -2.81, "lower_mark_eV": -4.9, "upper_mark_eV": -0.4}, "Cl 3p": {"electrons_per_atom": 5.4, "centre_eV": -4.7, "lower_mark_eV": -5.4, "upper_mark_eV": -4.0}}, "shares_within_0.3_eV_of_the_valence_band_top_percent": {"P 3p": 39, "Cu 3d": 32, "La 5d": 18, "La 4f": 5, "Cl 3p": 2, "the rest": 4}, "shares_within_0.3_eV_of_the_conduction_band_bottom_percent": {"La 5d": 73, "P 3p": 7, "Cu 3d": 6, "La 4f": 4, "Cl 3p": 3, "the rest": 8}, "shares_of_the_highest_filled_state_percent": {"P 3p": 36, "Cu 3d": 29, "La 5d": 24, "La 4f": 7, "Cl 3p": 3, "the rest": 2}, "shares_of_the_lowest_empty_state_percent": {"La 5d": 75, "P 3p": 7, "Cu 3d": 7, "Cl 3p": 2, "La 4f": 1, "the rest": 8}}, "ground_state": {"method": "r²SCAN+rVV10", "program": "our DFT code", "energy_above_hull_meV_per_atom": 55, "magnetic_order": "none"}, "notes_on_the_results": {"notes": ["Part of La 5d lies far down, among the s bands, which pull its lower mark down to −8.9 eV, and can pull its centre too, which comes out at −3.37 eV, so neither is given as a value."]}, "run_times": {"this_property": ["Our DFT code, r²SCAN+rVV10 single point with density of states (8 atoms, 7×7×7 k-mesh, 16×16×16 k-mesh for the density of states): 32 s on 16 vCPUs (Intel Xeon)."]}}